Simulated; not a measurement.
{"formula": "CsNa4Hg3F12", "space_group": "Im-3", "property": "orbital make-up of the electronic states", "method": {"name": "r²SCAN, with Löwdin's projections of the states", "program": "our DFT code", "known_error": "In our tests on 61 crystals, our DFT code and VASP agreed within 0.05 eV on a centre and 1 point on a share nine times in ten, but another choice of orbitals often changes a share by 10 to 60% of itself, and typically moves a centre by 0.1 eV, or by 0.3 for an early metal's d and 0.7 for a metal's p."}, "notes": ["Our DFT code projects the states on free atoms' orbitals, made orthogonal by Löwdin's method, and our own script averages over energy, so counts and shares are approximate.", "A shell's centre is the mean energy of the middle 80% of its filled states, over all its element's atoms, and its marks are the means around their 10% and 90% points. Its count includes its share of the bonds, so a formally empty shell has one too.", "What a shell has below the lowest energy that is counted, as in the 2s bands of N, O and F, is left out, so its count can be short.", "Energies are from the Fermi level, and states are counted down to −12 eV, or −17 for Cs 5p and Hg 5d. A shell may have gaps between its marks, so its centre is a mean and needn't be a level. Weight in a distant band can pull a mark far out, and the centre too.", "Densities of states are of both spins, and are converged to about 5%, except beside narrow peaks and in dips. Those at the Fermi level are averaged over about 0.1 eV, so beside a steep edge they take in its tail.", "The empty d shell of Cs isn't projected on, though those of Ca, Sr and Ba are. So the other atoms' figures take in part of that weight, and can read up to about a fifth higher than they would beside one of those three.", "The rest of the states lies in shells that aren't named, such as most elements' outer s, or in no orbital, as between the atoms. Most metals' empty p shells aren't projected on, so their neighbours' counts and shares take in part of that weight.", "These states are calculated without spin–orbit coupling, which would split Cs 5p and Hg 5d.", "The remaining notes are on the crystal's structure and ground state.", "Without a U, r²SCAN can turn an insulating oxide or halide with moments into a metal.", "r²SCAN can give a metal moments that are too large, or that the real one lacks, and can choose the wrong order."], "caution": "The crystal's structure or ground state is in some doubt; see the notes after the results.", "structure": {"cell": {"a": 8.427}, "sites": [["Cs", "2a", 0, 0, 0], ["Na", "8c", 0.25, 0.25, 0.25], ["Hg", "6b", 0, 0.5, 0.5], ["F", "24g", 0, 0.1834, 0.321]], "relaxed_in": "r²SCAN", "starting_structure": "a calculated one from the Alexandria database"}, "values": {"filled_shells": {"Cs 5p": {"electrons_per_atom": 5.9, "centre_eV": -5.55, "lower_mark_eV": -5.9, "upper_mark_eV": -3.9}, "Hg 5d": {"electrons_per_atom": 9.8, "centre_eV": -4.83, "lower_mark_eV": -5.9, "upper_mark_eV": -1.9}, "F 2p": {"electrons_per_atom": 5.7, "centre_eV": -2.47, "lower_mark_eV": -4.6, "upper_mark_eV": -1.5}}, "states_at_the_fermi_level_per_eV_per_atom": 0.76, "mean_states_per_eV_per_atom_in_ranges_from_the_fermi_level": {"−1.5 to 0 eV": 0.17, "−0.3 to 0 eV": 0.33, "0 to 0.3 eV": 0.17, "0 to 1.5 eV": 0.033}, "shares_at_the_fermi_level_percent": {"F 2p": 65, "Hg 5d": 33, "the rest": 2}, "states_at_the_fermi_level_per_eV_per_atom_of_its_element": {"Hg 5d": 1.67, "F 2p": 0.83}}, "ground_state": {"method": "r²SCAN", "program": "our DFT code", "energy_above_hull_meV_per_atom": 20, "magnetic_order": "ferromagnetic", "kind_of_order_is_decided_in_this_method": false}, "notes_on_the_results": {"notes": ["Within 1.5 eV of the Fermi level the density of states, per eV and atom and averaged over about 0.1 eV, is highest (0.83) at −0.35 eV. It stays above half of that from −0.42 to −0.28 eV. Within 1.5 eV of the Fermi level it is lowest (0.000) at +1.40 eV.", "The remaining notes are on the crystal's structure and ground state.", "The magnetic order is undecided, since a rougher run with opposed spins, which are slight within the atomic spheres, ended near or below parallel spins and wasn't followed up.", "The ground state's Fermi level lies less than 0.1 eV above a gap of about 0.3 eV, with 2 electrons between them for every 20 atoms, and less than 0.1 eV below a gap of about 2.8 eV, with 1 hole between them for every 20 atoms. A functional without exact exchange, or a high symmetry, can spread out a carrier that the real crystal traps."]}, "run_times": {"this_property": ["Our DFT code, r²SCAN single point with density of states (20 atoms, 6×6×6 k-mesh, 11×11×11 k-mesh for the density of states, spin-polarised): 62 s on 16 vCPUs (Intel Xeon)."]}}